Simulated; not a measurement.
{"formula": "La3ZnGaSe7", "space_group": "P6_3", "property": "doping limits", "method": {"name": "r²SCAN+rVV10 supercells of the charged native defects, at one k-point, corrected for their size, and set against HSE06's band edges", "program": "VASP 6.6.1, with our DFT code for the band edges and the permittivity, and pydefect 0.10.1 for the correction", "known_error": "Where two crystals' limits differed by 0.75 eV or more, the one with the lower value had reached the higher measured carrier density in 26 of 26 p-type pairs, mostly against three oxides, and 36 of 47 n-type ones, and in wide gaps the limits can be too hopeful by 0.7 eV or more."}, "notes": ["A limit is the Fermi level at which the first of these native defects costs nothing, and says nothing of whether a dopant dissolves or is shallow.", "The remaining notes are on the crystal's structure and ground state.", "The gap in r²SCAN+rVV10 is typically 20 to 30% too narrow, by our tests."], "structure": {"cell": {"a": 10.616, "c": 6.366}, "sites": [["La", "6c", 0.1458, 0.3744, 0], ["Zn", "2a", 0, 0, 0.4359], ["Ga", "2b", "1/3", "2/3", 0.5872], ["Se", "2b", "1/3", "2/3", 0.2146], ["Se", "6c", 0.0934, 0.5736, 0.7328], ["Se", "6c", 0.1007, 0.2547, 0.4677]], "relaxed_in": "r²SCAN+rVV10", "starting_structure": "a guess, made by putting other elements into another crystal's structure, and relaxing or resizing it with learned potentials"}, "values": {"host_band_gap_eV": 2.45, "p_type_limit_above_valence_band_eV": 0.31, "n_type_limit_below_conduction_band_eV": 1.06, "growth_for_these_limits": "the best for each doping"}, "ground_state": {"method": "r²SCAN+rVV10", "program": "our DFT code", "energy_above_hull_meV_per_atom": 0, "magnetic_order": "none"}, "notes_on_the_results": {"notes": ["The limits are from vacancies of La, Zn, Ga and Se; interstitial La, Zn, Ga and Se; the antisites Se on La, Se on Zn, Se on Ga, La on Se, La on Zn, Zn on Se, Ga on Se, Ga on Zn, Zn on La, Zn on Ga and Ga on La. Net charges are in brackets, with any spin. With its electrons paired, each is taken at its usual charges, or, if it has none, at growing charges of both signs, up to one that is too great for it, and beyond 4 only as far as its ions' full charges lead. Unpaired electrons are tried where one of those states has a level for them. A listed state needn't be the defect's stable one anywhere in the gap, and at a high charge may include carriers that the host traps beside it. The supercell has 48 atoms, and its images lie 10.6 Å apart. There, at one mean-value k-point, away from Γ, VASP relaxed 166 defect structures with PBEsol, and then, with r²SCAN+rVV10, each defect's best at each charge that it held. A relaxation stops, often at its first step in the second functional, once it is predicted to gain under 4 meV more in the first or 8 meV in the second, and that gain is counted. One that runs out of steps may have up to 50 meV left. The size correction (after Kumagai and Oba) uses a static permittivity of 15.5 to 16.6 by axis.", "Aligned by the mean electrostatic potential, HSE06's valence-band top lies 0.23 eV below r²SCAN+rVV10's, and its conduction-band bottom 0.21 eV above r²SCAN+rVV10's, whose gap is 2.01 eV with the supercell's settings. The chemical potentials are bounded by the crystal's competing phases, calculated in our DFT code with r²SCAN+rVV10 at 0 K. Any lower form of its own formula is ignored.", "p-type limit: 0.31 eV, counted from the valence-band top into the gap. With the Fermi level there, Ga on Zn (+) costs nothing. This is in the growth that favours p-type doping most, with chemical potentials, counted from the elements at 0 K, of −5.12 eV for La, −1.14 eV for Zn, −1.10 eV for Ga and −0.52 eV for Se, in equilibrium with solid La₂Se₃ (structure by analogy), solid ZnSe from the Materials Project and solid La₁₀Se₁₉ from the Materials Project. The limit depends on how stable solid La₂Se₃ really is, for which only a predicted structure was used.", "In that growth, with the Fermi level at the valence-band top, the formation energies, in the order in which the donors would pin it, are −0.31 eV for Ga on Zn (+), 0.16 eV for interstitial Zn (2+), 0.42 eV for interstitial Ga (3+), 0.45 eV for the Se vacancy (2+), 1.46 eV for Ga on Se (3+), 2.01 eV for Zn on Se (4+), 2.91 eV for La on Se (5+), 1.79 eV for Se on Ga (3+), 1.24 eV for interstitial Ga (2+, spin 1/2), 2.14 eV for Zn on Se (3+, spin 1/2), 2.42 eV for interstitial La (3+), 3.54 eV for La on Se (4+, spin 1/2), 1.79 eV for Zn on Se (2+), 1.99 eV for Se on Ga (2+, spin 1/2), 2.19 eV for Ga on Se (2+, spin 1/2), 1.15 eV for La on Zn (+), 3.52 eV for La on Se (3+), 1.51 eV for the Se vacancy (+, spin 1/2), 1.73 eV for interstitial Zn (+, spin 1/2), 1.78 eV for interstitial Ga (+), 3.66 eV for interstitial La (2+, spin 1/2), 2.05 eV for Se on Ga (+), 4.47 eV for La on Se (2+, spin 1/2), 2.84 eV for Se on La (+), 2.89 eV for Ga on Se (+), 2.97 eV for Zn on Se (+, spin 1/2) and 6.12 eV for La on Se (+). Where a defect costs more at a greater charge, by these energies it never takes that charge with the Fermi level in the gap. Ga on Zn (+) has 3 Se at 2.35 Å, where Zn had 3 Se at 2.37 Å.", "n-type limit: 1.06 eV, counted from the conduction-band bottom into the gap. With the Fermi level there, the Zn vacancy (2−) costs nothing. This is in the growth that favours n-type doping most, with chemical potentials, counted from the elements at 0 K, of −4.35 eV for La, −0.63 eV for Zn, −0.32 eV for Ga and −1.03 eV for Se, in equilibrium with solid La₂Se₃ (structure by analogy), solid ZnSe from the Materials Project and solid GaSe from the Materials Project. The limit depends on how stable solid La₂Se₃ really is, for which only a predicted structure was used.", "In that growth, with the Fermi level at the conduction-band bottom, the formation energies, in the order in which the acceptors would pin it, are −2.12 eV for the Zn vacancy (2−), −0.70 eV for Zn on Ga (−), −0.66 eV for Ga on Zn (−), −1.28 eV for the La vacancy (3−), −0.69 eV for Ga on La (2−), −0.85 eV for the Ga vacancy (3−), −0.04 eV for Se on La (5−), 0.26 eV for Se on La (4−, spin 1/2), 0.60 eV for Se on La (3−), 1.04 eV for Ga on Se (4−, spin 1/2), 1.25 eV for Zn on Se (4−), 0.67 eV for the La vacancy (2−, spin 1/2), 0.68 eV for the Ga vacancy (2−, spin 1/2), 0.78 eV for the Se vacancy (2−), 0.46 eV for Zn on La (−), 1.52 eV for Ga on Se (3−), 1.17 eV for interstitial Se (2−), 0.59 eV for Ga on La (−, spin 1/2), 1.82 eV for Zn on Se (3−, spin 1/2), 1.37 eV for Se on La (2−, spin 1/2), 1.82 eV for Ga on Se (2−, spin 1/2), 2.22 eV for Zn on Se (2−), 6.38 eV for La on Se (4−, spin 3/2), 5.88 eV for La on Se (3−, spin 1), 2.02 eV for interstitial Se (−, spin 1/2), 2.19 eV for Ga on Se (−), 2.77 eV for Se on La (−), 5.99 eV for La on Se (2−, spin 1/2), 3.02 eV for Zn on Se (−, spin 1/2) and 5.51 eV for La on Se (−, spin 1). Where a defect costs more at a greater charge, by these energies it never takes that charge with the Fermi level in the gap. For a lower form of La on Se (−, spin 1), a lower form of La on Se (3−, spin 1) and a lower form of La on Se (2−, spin 1/2) there is only a rough estimate from PBEsol, by which each would pin the Fermi level later. Around the Zn vacancy (2−), one Zn atom nearby moves 1.8 Å, to lie between two empty sites, and then has 6 Se at 2.67 to 2.78 Å.", "HSE06 often falls short in a gap this wide. DD-RSH-CAM, a hybrid whose exact exchange follows the crystal's screening in r²SCAN, puts the band edges 2.7 eV apart, by our DFT code and without spin–orbit coupling. With its edges in place of HSE06's, the same defects would give a p-type limit of 0.34 eV and an n-type limit of 1.27 eV. In our tests on four oxides and nitrides, published n-type limits lay within about 0.2 eV of DD-RSH-CAM's, and three p-type ones between the two hybrids'.", "Se on La (3+), Se on La (2+), Se on Zn (4+), Se on Zn (2+), Se on Zn (3+), Se on Zn (+), Ga on Se (5+) and Ga on Se (4+) are left out, since each doesn't hold that charge here, and takes electrons from the valence band or from distant atoms. The Se vacancy (−) is left out, since it doesn't hold that charge here, and gives electrons to the conduction band or to distant atoms. Whether a defect holds a charge was tested only in PBEsol or r²SCAN, so a state that is left out might be held with the Fermi level between r²SCAN's band edge and HSE06's. A hole or an electron in a wide orbital that is made of a band's own states is taken to move with that band's edge from r²SCAN to HSE06. The formation energies above include that change, which is 0.23 eV for the La vacancy (2−, spin 1/2) and 0.21 eV for La on Se (4−, spin 3/2)."]}, "run_times": {"this_property": ["Our DFT code, r²SCAN single point (24 atoms, 36 k-points): 31 s on 4 vCPUs (AMD EPYC).", "Our DFT code, r²SCAN single point (24 atoms, 96 k-points): 16 s on 16 vCPUs (AMD EPYC).", "Our DFT code, r²SCAN single point with band energies, 2 runs (24 atoms, 36 k-points): 29 s (bands at 37 k-points) and 53 s (bands at 55 k-points) on 16 vCPUs (AMD EPYC).", "Our DFT code, r²SCAN single point with band energies, 2 runs (24 atoms): 40 s (36 k-points, bands at 6 k-points) and 63 s (45 k-points, bands at 4 k-points) on 4 vCPUs.", "Our DFT code, HSE06 single point with band energies (24 atoms, 36 k-points, bands at 3 k-points): 8.3 min on 32 vCPUs (Intel Xeon).", "Our DFT code, r²SCAN DFPT Γ-point phonons, permittivity and Born charges with their ground state (24 atoms, 45 k-points, further k-points of its own for the field's response): 7.8 min on 16 vCPUs (Intel Xeon).", "pydefect, finite-size charge corrections, 228 runs: 2 to 4 s each on 4 vCPUs, summing to 8.8 min.", "Our DFT code, r²SCAN DFPT permittivity and Born charges with their ground state (24 atoms, 45 k-points, further k-points of its own for the field's response): 2.9 min on 16 vCPUs (Intel Xeon).", "Our DFT code, RPA@r²SCAN dielectric matrix at one q-point with its ground state (24 atoms, 2 k-points, 2,592 empty bands, 100 eV screening cutoff): 2.5 min on 16 vCPUs (Intel Xeon).", "Our DFT code, DD-RSH-CAM single point (24 atoms, 36 k-points): 7.3 min on 32 vCPUs (Intel Xeon).", "Our DFT code, DD-RSH-CAM's screened stand-in single point with band energies (24 atoms, 36 k-points, bands at 3 k-points): 7.6 min on 32 vCPUs (Intel Xeon).", "Its runs, timed or not, include those on the perfect crystal, and any on an element, but not those behind its hull of competing phases."]}}